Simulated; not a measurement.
{"formula": "CsTl2PuBr6", "space_group": "P2_1/c", "property": "magnetic ordering temperature, exchange couplings and magnons", "method": {"name": "r²SCAN+U (U = 1 eV on Pu) fit to collinear orders' energies, with a classical Monte Carlo", "program": "The DFT code and UppASD 6.0.2", "known_error": "Our tests had too few crystals with such spins to give its error."}, "notes": ["These values belong to the calculated collinear order, which may well not be the real one, and another order would have others.", "The couplings are from the energies of collinear orders, with the relaxed crystal held. 13 runs were made, in cells of up to 40 atoms. The k-meshes have 8 to 12 points.", "The remaining notes are on the crystal's structure and ground state.", "With spin–orbit coupling a gap in r²SCAN+U is usually too narrow, so it needn't be nearer the real one than the gap without.", "r²SCAN+U can choose the wrong magnetic order, or give one to a crystal that really has none."], "caution": "Some of these results are doubtful; see the notes after them.", "values": {"curie_temperature_K": null}, "structure": {"cell": {"a": 7.835, "b": 9.144, "c": 13.248, "beta": 121.32}, "sites": [["Cs", "2a", 0, 0, 0], ["Tl", "4e", 0.1999, 0.0623, 0.7238], ["Pu", "2d", 0.5, 0, 0.5], ["Br", "4e", 0.1543, 0.1524, 0.4682], ["Br", "4e", 0.2357, 0.7484, 0.8846], ["Br", "4e", 0.4356, 0.1101, 0.279]], "relaxed_in": "r²SCAN+U (U = 1 eV on Pu)", "starting_structure": "a calculated one from the Alexandria database"}, "ground_state": {"method": "r²SCAN+U", "program": "dft", "energy_above_hull_meV_per_atom": 28, "magnetic_order": "ferromagnetic", "kind_of_order_is_decided_in_this_method": false}, "notes_on_the_results": {"notes": ["The fit is too poor for any of the figures below to be given as a value. Such a misfit comes from couplings of more than two spins, from orbitals that are filled differently in different orders, or from longer couplings than could be fitted.", "They are fitted to E = −Σ J e·e over pairs of unit vectors, so a positive J favours parallel spins. There are 4 couplings, out to 9.1 Å, which take in those of longer bonds. The fit misses the energies by 0.00 meV per spin, where those energies span 0.04 meV per spin. The spins are Pu 5.0 μB, by the orders' net moments. Spin–orbit coupling is left out, and the functional describes the f moments of Pu badly, so what follows may be far from the truth.", "No coupling reaches 0.01 meV, so its spins are as good as free, and there are no values.", "The remaining notes are on the crystal's structure and ground state.", "The ground state's moments on plutonium are the spins alone, without the orbital moments that spin–orbit coupling brings. The real moments on plutonium, and their order, may be quite different, or they may vanish.", "The magnetic order is undecided, since the lowest states are too close to rank with confidence. The spins lie 7.8 Å or more apart and hardly couple, so they would be paramagnetic at all but the lowest temperatures."]}, "run_times": {"this_property": ["r²SCAN+U single point, 12 runs (spin-polarised): from 60 s (20 atoms, 12 k-points) to 4.8 min (40 atoms, 8 k-points) on 16 vCPUs (Intel Xeon), summing to 31 min.", "r²SCAN+U single point (20 atoms, 12 k-points, spin-polarised): 2.8 min on 4 vCPUs (Intel Xeon).", "Together these used 8.5 vCPU-hours."]}}